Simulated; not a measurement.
{"formula": "Ga2CrCl8", "space_group": "C2/m", "property": "band gap", "method": {"name": "HSE06, without phonons or spin–orbit coupling", "program": "dft", "known_error": "In our tests on 44 magnetic insulators of 3d metals, HSE06 missed the measured gap, mostly an edge of absorption, by 0.7 eV on average, and was usually too wide."}, "notes": ["Whether the gap is direct is judged in the zone of the magnetic cell, which is twice as large as the crystal's primitive cell and folds its bands.", "Excitations within a partly filled d shell can absorb light far below this gap.", "The remaining notes are on the crystal's structure and ground state.", "r²SCAN+U+rVV10 can choose the wrong magnetic order, or give one to a crystal that really has none."], "caution": "The crystal's structure or ground state is in some doubt; see the notes after the results.", "values": {"band_gap_eV": 3.49, "gap_type": "indirect", "least_direct_gap_eV": 3.54, "sizes_of_the_largest_moments_within_atomic_spheres_μB": {"Cr": 3.48}}, "structure": {"cell": {"a": 12.73, "b": 7.494, "c": 6.018, "beta": 90.07}, "sites": [["Ga", "4i", 0.1833, 0, 0.6269], ["Cr", "2a", 0, 0, 0], ["Cl", "4i", 0.1786, 0, 0.2673], ["Cl", "4i", 0.3409, 0, 0.7444], ["Cl", "8j", 0.0848, 0.2204, 0.7685]], "relaxed_in": "r²SCAN+U+rVV10 (U = 1 eV on Cr)", "starting_structure": "a calculated one from the Alexandria database"}, "ground_state": {"method": "r²SCAN+U+rVV10", "program": "dft", "energy_above_hull_meV_per_atom": 0, "band_gap_eV": 1.77, "magnetic_order": "antiferromagnetic"}, "notes_on_the_results": {"notes": ["The remaining notes are on the crystal's structure and ground state.", "The crystal's relaxation moved far from the starting structure."]}, "run_times": {"this_property": ["HSE06 single point with band energies (22 atoms, 18 k-points, bands at 7 k-points, spin-polarised): 46 s on 32 vCPUs (Intel Xeon)."]}}